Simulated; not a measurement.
{"material": "amorphous Hf₇₂Si₂₈ oxynitride with 50% N", "nominal_atomic_percent": {"Hf": 27.69, "N": 30.77, "O": 30.77, "Si": 10.77}, "how_its_cells_were_made": "The learned potential PET-MAD-S 1.6 cooled 6 melts of about 99 atoms (starting temperature 4300 to 4500 K) at 94 to 99 K/ps, with its pressure corrected to DFT's, to 45% of their starting temperature, and then to 300 K in a few ps. VASP, in r²SCAN+rVV10 without spin, then relaxed each glass's atoms and volume at 0 K. Springs kept the hot anions from pairing. So fast a quench leaves more disorder than a real glass has, and the composition may really crystallise or unmix.", "cells": 6, "density": {"method": "The volume that VASP's r²SCAN+rVV10 gave after the learned potential's quench.", "known_error": "It was 4% from the measured density (root mean square) in 45 oxide glasses and dense films.", "g_per_cm3": 8.16}, "thermal_conductivity": {"method": "Calculated by the harmonic theory of Allen and Feldman, in r²SCAN+rVV10 without spin, by our plane-wave PAW DFT code. That relaxed each cell's atoms again at its volume, to 0.003 eV/Å, and found its force constants by perturbation theory, at 500 eV and Γ. They were interpolated to 4×4×4 wavevectors, with the long-ranged forces of the Born charges. A mode's diffusivity sums its couplings to the others by the heat flux, and we gave that sum's delta function a Gaussian's standard deviation of 1.3 meV, which is four spacings of the lower half of the modes. The modes have Bose–Einstein statistics, and the structure is frozen at every temperature. Anharmonicity, the long free paths of sound waves, any electrons' heat and a film's interfaces are left out.", "known_error": "It usually reads low, and it failed its check on films. For about 55 bulk oxide glasses at room temperature, it gave a median 0.8 of the measured value, and 0.65 to 1.1 for eight in ten. About a quarter of those were measured as diffusivities, which we multiplied by our own heat capacities. For 19 oxide and nitride films the median was 0.8 too, but that range was 0.5 to 1.6, and it predicted the changes between one laboratory's films no better than assuming none. In–Zn and In–Ga–Zn oxides read 0.45 to 0.75, and no oxide of Hf or Zr could be checked. Other temperatures are nearly unchecked, and the cold values can be much lower still, as Si₃N₄'s was at 100 K.", "numerical_tests": "In tests on three to fourteen oxide cells each, other k-points, a higher cutoff or HSE06 moved the value at 300 K by under 2%. Twice the atoms moved Al₂O₃'s by 2%, and SiO₂'s by −1 ± 8%. VASP's force constants, with our own sum, agreed within 3% in two cells.", "cautions": ["Some of these results are doubtful; see the notes after them."], "at_300_k_w_per_m_k": 0.709, "its_standard_error_over_the_cells": 0.01, "by_cell_at_300_k_w_per_m_k": {"1": 0.724, "2": 0.727, "3": 0.687, "4": 0.672, "5": 0.726, "6": 0.717}, "thermal_diffusivity_at_300_k_mm2_per_s": 0.306, "by_temperature_w_per_m_k": {"100 K": 0.345, "150 K": 0.471, "200 K": 0.572, "250 K": 0.65, "300 K": 0.709, "400 K": 0.786, "500 K": 0.832, "600 K": 0.86}, "notes_on_the_results": {"cautions": ["In cell 6, some interpolated modes away from Γ are imaginary, and are left out."]}}, "minimum_thermal_conductivity": {"method": "Cahill and Pohl's formula, for comparison, with the speeds of sound from Voigt's averages of VASP's r²SCAN+rVV10 elastic constants. For those a learned potential proposed how the ions follow a strain.", "known_error": "For about 75 oxides and nitrides, the value at 300 K was a median 1.0 times the measured one, and 0.7 to 1.6 for eight in ten. Such cells' Young's moduli average about a fifth under the measured ones, so the speeds are probably a tenth low.", "longitudinal_and_transverse_speeds_km_per_s": [5.04, 2.69], "at_300_k_w_per_m_k": 0.96, "at_high_temperature_w_per_m_k": 1.1}, "thermodynamics": {"method": "Our harmonic sums over the same r²SCAN+rVV10 modes of our DFT code, at constant volume.", "known_error": "They weren't checked against measurements. They leave out anharmonicity, expansion, the glass transition and the configurational entropy.", "heat_capacity_j_per_g_k": {"100 K": 0.117, "150 K": 0.172, "200 K": 0.218, "250 K": 0.255, "300 K": 0.284, "400 K": 0.323, "500 K": 0.347, "600 K": 0.362}, "vibrational_entropy_at_300_k_j_per_k_and_mole_of_atoms": 18.4, "zero_point_energy_mev_per_atom": 79.0}, "vibrations": {"method": "Our sums over the same harmonic r²SCAN+rVV10 modes and Allen–Feldman diffusivities of our DFT code, with the cells pooled. A participation ratio is 1 where all atoms share a mode's energy equally.", "known_error": "They weren't checked against measurements. In four cells of various glasses, VASP's wavenumbers agreed within about 5 cm⁻¹ (root mean square). So small a cell describes the lowest band poorly, and overstates a localised mode's participation ratio.", "columns": ["per cent of the modes", "their mean diffusivity in mm²/s", "per cent of the conductivity at 300 K", "their mean participation ratio at Γ", "per cent of the infrared intensity at Γ, by the Born charges of every cell"], "by_wavenumber_per_cm": {"0 to 100": [9.2, 0.518, 22.0, 0.2, 0.8], "100 to 200": [17.7, 0.321, 25.5, 0.25, 3.3], "200 to 300": [12.8, 0.233, 12.3, 0.31, 10.2], "300 to 400": [11.7, 0.267, 11.5, 0.32, 15.0], "400 to 500": [12.0, 0.291, 11.2, 0.3, 17.4], "500 to 600": [11.1, 0.287, 8.6, 0.29, 14.6], "600 to 700": [7.4, 0.292, 4.8, 0.24, 9.6], "700 to 800": [6.2, 0.193, 2.1, 0.17, 7.5], "800 to 900": [5.1, 0.155, 1.1, 0.12, 8.7], "900 to 1000": [4.3, 0.148, 0.7, 0.1, 8.4], "1000 to 1100": [2.3, 0.138, 0.3, 0.07, 3.9], "1100 to 1200": [0.3, 0.039, 0.0, 0.02, 0.6]}}, "dielectric_response": {"method": "Perturbation theory in r²SCAN+rVV10 by our DFT code, on a shifted 2×2×2 mesh, with the ions' part from the harmonic modes at Γ. One soft mode can dominate that part in a cell, so these are medians over every cell.", "known_error": "These weren't themselves checked against measurements. In 356 oxide cells both constants were a median 2% above those of a method in VASP, whose static constant erred by about 25% against measured oxides. That one was 1.6 to 1.8 times too high for five of nine films with much La or Zr, and only 0.4 to 0.6 of the four highest measured constants, those of Nb₂O₅, SrTa₂O₆, LaLuO₃ and a bismuth borate.", "electronic_dielectric_constant": 5.14, "static_dielectric_constant": 19.7, "mean_born_charges_e": {"Hf": 4.74, "N": -2.99, "O": -2.49, "Si": 3.46}}, "run_times": ["r²SCAN+rVV10 relaxation, perturbation theory with a field and Allen–Feldman sums in our DFT code, 6 runs (96 to 104 atoms): 506 to 1,046 s each on 16 vCPUs (AMD EPYC)."]}